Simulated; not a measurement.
{"formula": "SrGeO3", "space_group": "Pm-3m", "property": "the electronic and static permittivities, Born charges and optical vibrations at Γ", "method": {"name": "the dielectric response, starting from the crystal as relaxed in r²SCAN+D3", "program": "our DFT code", "run_in": "r²SCAN+D3", "as_run": ["Our DFT code calculated the response to a field and the vibrations at Γ by perturbation theory in r²SCAN+D3, for the relaxed crystal. The k-mesh may be coarse for the vibrations. It wasn't refined further, since a small error in their forces would change the static permittivity by under 4%."], "by_quantity": ["birefringence: r²SCAN+D3, of the electrons alone, at long wavelengths; in size", "refractive index: r²SCAN+D3, of the electrons alone, at long wavelengths"], "in_general": "Perturbation theory gives the electronic permittivity and, except in most magnets, the Born charges. Where it can't take the ground state's functional, another stands in. Harmonic vibrations give the ions' part. Against measurements, r²SCAN's electronic permittivity was typically 5% off (HSE06's 2%), at worst 31% high or 66% low, and the top frequency 3%. Across 120 crystals, r²SCAN's static permittivity was typically 4% off below 20, and 21% above. Our DFT code gives the electrons' response and force constants. A repeat uses VASP. Our own scripts take slopes where runs give only forces or Berry phases, impose symmetry and sum rules, find the modes, and apply Gonze and Lee's formulas."}, "caution": "Some of these results are doubtful; see the notes after them.", "structure": {"cell": {"a": 3.791}, "sites": [["Sr", "1a", 0, 0, 0], ["Ge", "1b", 0.5, 0.5, 0.5], ["O", "3c", 0, 0.5, 0.5]], "relaxed_in": "r²SCAN+D3", "starting_structure": "a measured one from the Crystallography Open Database"}, "values": {"electronic_permittivity": 4.23, "static_permittivity": 19.4, "refractive_index": 2.057, "birefringence": 0, "lowest_optical_vibration_at_Γ_in_cm⁻¹": 185, "highest_vibration_at_Γ_without_the_longitudinal_shift_in_cm⁻¹": 630, "highest_vibration_at_Γ_with_the_longitudinal_shift_in_cm⁻¹": 758}, "notes_on_the_results": {"notes": ["Our DFT code calculated the response to a field and the vibrations at Γ by perturbation theory in r²SCAN+D3, for the relaxed crystal. The k-mesh may be coarse for the vibrations. It wasn't refined further, since a small error in their forces would change the static permittivity by under 4%.", "Electronic permittivity ε∞, with the ions held: 4.23. Well below the gap and above the vibrations, the mean gives a refractive index of 2.057.", "Born charges in e, as means over directions: Sr +2.56, Ge +4.52, O −2.36 (principal values −3.56, −1.76 and −1.76).", "Static permittivity, with the ions free and the cell held: 19.4. Of the 15.2 that the ions add to the mean, 11.4 comes from the vibration at 279 cm⁻¹ (kinetic energy 66% O and 34% Ge) and 2.76 from that at 185 cm⁻¹ (58% Sr, 28% Ge and 15% O). The polar vibrations' mean frequency, weighted by what each adds and taken over inverse squares, is 257 cm⁻¹.", "Optical vibrations at Γ, without the longitudinal shift, in cm⁻¹: 185* (×3), 279* (×3), 297 (×3), 630* (×3). Those marked * are infrared-active. The lowest one's kinetic energy is 58% Sr, 28% Ge and 15% O, and the highest one's 97% O. With the field that a long polar wave brings, the highest frequency in any direction is 758 cm⁻¹, and that vibration's kinetic energy is 86% O and 13% Ge."]}, "run_times": {"this_calculation": ["Our DFT code, r²SCAN+D3 DFPT Γ-point phonons, permittivity and Born charges with their ground state (5 atoms, 256 k-points, 256-point k-mesh for the density and further k-points of its own for the field's response): 25 s on 4 vCPUs (AMD EPYC)."]}}